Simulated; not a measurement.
{"molecule": "Mo(NtBu)2(NMe2)2", "what": "The cross section and rate for the ionisation of bis(tert-butylimido)bis(dimethylamido)molybdenum by electrons, with its polarisability, in the gas", "formula": "C12H30MoN4", "ligands": {"NtBu": "tert-butylimido", "NMe2": "dimethylamido"}, "about": "Each species is calculated as one molecule in vacuum, in its lowest form found. Molecules are chosen to fill series, and some have never been made.", "series": ["The ions of Mo(NtBu)2X2, in the gas", "The ions of Mo(NtBu)ₙ(NMe2)2, in the gas", "The ions of Mo(NtBu)2(NMe2)ₙ, in the gas"], "method": {"structure": "The lowest form found of the neutral, a singlet, from starts that the learned potential OrbMol-v2 proposed. It was relaxed in ωB97X-D3(BJ), in PySCF.", "cross_section": "The binary-encounter-Bethe (BEB) model of Kim and Rudd (Phys. Rev. A 50, 3954), a formula with no fitted constant, on the binding and kinetic energies of Hartree–Fock orbitals from PySCF 2.15.1. Those are in def2-TZVP. The level with the largest share (96%) of the orbital that ωB97X-D3(BJ)'s ion lacks is moved to ωB97M-V's vertical ionisation energy, as is any that lies above that, and the others keep Hartree–Fock's energies, which are often too deep. The rates depend strongly on those levels, so they're rougher than the peak. It's the total over all the ions that a collision gives, but leaves out excitation followed by autoionisation. Orbitals of like energies are listed together. Atoms beyond Ne have that basis uncontracted, and SBKJC core potentials, after Huo and Kim (Chem. Phys. Lett. 319, 576). Ionisation from those cores is left out.", "on_G₀W₀'s_levels": "The same sum, on ωB97X-D3(BJ)'s orbitals in that basis, with their binding energies from PySCF's G₀W₀ (density-fitted, by analytic continuation), and with no level moved. Each estimates a band of the photoelectron spectrum, without spin–orbit coupling, though beyond about 20 eV a real band often breaks up into satellites. Levels that DFT puts deeper than 40 eV only keep DFT's energies, and are marked so. A level's make-up is Löwdin's, in the free atoms' orbitals.", "dipole_and_polarisability": "ωB97M-V without its VV10 term, in PySCF, with all electrons in x2c-TZVPPall and diffuse functions. The polarisability is the electronic part alone, from the dipole in small static fields."}, "checks_against_measurements": ["On 1 measured peak cross section of a transition metal's compound, BEB on Hartree–Fock's levels is off by 0.30 Å² (2.0%), but that is too few to judge. BEB on G₀W₀'s levels is off by 9.7%.", "The rates, and the cross sections away from the peak, aren't checked.", "On 23 measured first photoelectron bands of transition metals' compounds (mostly closed shells), G₀W₀ is off by a mean of 0.25 eV (2.6%) and at most 0.7 eV, which passes the limit of 5% that was set beforehand. Their deeper levels aren't checked.", "On 16 measured polarisabilities (of hydrides, halides, three metallocenes and OsO4), ωB97M-V is off by a mean of 0.31 Å³ (3.6%), which passes the limit of 6% that was set beforehand, as do its trends. It had no case like this one, so this counts as unchecked."], "doubts": ["Some of these results are doubtful; see the notes after them."], "vertical_ionisation_energy_eV": {"ωB97M-V": 7.07, "PBE0-D3(BJ)": 6.76, "r²SCAN-D4": 6.58, "B2GP-PLYP-D3(BJ)": 7.08}, "Hartree–Fock_orbitals_[binding_eV,kinetic_eV,electrons]": [[8.3, 44.9, 2, "moved to the ionisation energy"], [9.5, 40.9, 2], [9.7, 43.1, 4], [11.0, 43.7, 2], [11.4, 40.6, 2], [12.8, 35.9, 4], [12.8, 39.4, 2], [13.2, 34.9, 6], [13.7, 33.3, 2], [13.7, 35.9, 4], [13.9, 29.3, 4], [14.0, 36.6, 2], [14.4, 27.4, 4], [14.8, 27.1, 8], [16.1, 32.5, 4], [16.3, 27.7, 6], [16.6, 27.0, 6], [17.0, 31.8, 6], [17.1, 29.7, 2], [19.9, 42.1, 4], [22.3, 40.1, 4], [25.4, 35.5, 12], [26.6, 47.7, 4], [31.3, 43.0, 4], [31.9, 47.3, 4], [52.7, 50.0, 6], [84.1, 33.1, 2], [305.6, 435.9, 24], [422.7, 601.9, 8]], "BEB_cross_section_Å²": {"8 eV": 0.221, "10 eV": 0.842, "12 eV": 2.15, "15 eV": 5.51, "20 eV": 14.9, "30 eV": 29.4, "50 eV": 41.8, "70 eV": 44.7, "100 eV": 43.8, "200 eV": 35.0, "500 eV": 20.6, "1000 eV": 12.5}, "its_peak": {"eV": 76, "Å²": 44.8}, "BEB_rate_coefficient_for_Maxwellian_electrons_m³_per_s": {"kT = 2 eV": {"value": 1.4e-15, "with_the_methods'_highest_and_lowest_ionisation_energies": [1.4e-15, 1.7e-15]}, "kT = 3 eV": {"value": 9.1e-15, "with_the_methods'_highest_and_lowest_ionisation_energies": [9.1e-15, 1e-14]}, "kT = 5 eV": {"value": 5.6e-14, "with_the_methods'_highest_and_lowest_ionisation_energies": [5.6e-14, 5.9e-14]}, "kT = 10 eV": {"value": 3e-13, "with_the_methods'_highest_and_lowest_ionisation_energies": [3e-13, 3e-13]}}, "on_G₀W₀'s_levels": {"G₀W₀_levels_[binding_eV,kinetic_eV,electrons,make-up]": [[7.2, 46.4, 2, "80% N 2p"], [8.2, 42.1, 2, "72% N 2p"], [8.5, 45.0, 4, "68% N 2p"], [9.7, 45.4, 2, "37% N 2p, 34% Mo 4d"], [10.0, 42.3, 2, "35% N 2p, 34% Mo 4d"], [11.4, 40.7, 2, "40% N 2p, 27% C 2p"], [11.7, 37.3, 4, "58% C 2p, 24% H 1s"], [12.1, 35.5, 6, "53% C 2p, 26% H 1s"], [12.4, 39.7, 2, "44% C 2p, 25% H 1s"], [12.7, 37.8, 2, "42% C 2p, 25% H 1s"], [12.8, 32.7, 6, "54% C 2p, 36% H 1s"], [12.9, 29.5, 2, "57% C 2p, 41% H 1s"], [13.6, 28.0, 8, "58% C 2p, 36% H 1s"], [13.8, 27.6, 4, "57% C 2p, 34% H 1s"], [14.7, 33.8, 4, "52% C 2p, 23% N 2p"], [15.0, 28.2, 10, "59% C 2p, 24% H 1s"], [15.2, 27.0, 2, "53% C 2p, 23% H 1s"], [15.3, 32.5, 6, "46% C 2p, 20% H 1s"], [15.5, 30.0, 2, "51% C 2p, 20% H 1s"], [17.4, 42.9, 4, "28% C 2p, 21% H 1s"], [19.6, 41.2, 4, "31% H 1s, 22% C 2s"], [22.3, 36.4, 12, "47% C 2s, 32% H 1s"], [22.4, 48.4, 4, "33% N 2s, 24% C 2s"], [26.3, 43.0, 4, "47% C 2s, 23% N 2s"], [26.8, 47.9, 4, "43% N 2s, 27% C 2s"], [46.3, 49.8, 6, "95% Mo 4p", "DFT's"], [73.3, 33.2, 2, "93% Mo 4s", "DFT's"], [279.6, 435.5, 24, "99% C 1s", "DFT's"], [391.5, 601.4, 8, "100% N 1s", "DFT's"]], "BEB_cross_section_Å²": {"8 eV": 0.164, "10 eV": 1.4, "12 eV": 3.31, "15 eV": 8.66, "20 eV": 20.5, "30 eV": 37.0, "50 eV": 49.9, "70 eV": 52.5, "100 eV": 50.8, "200 eV": 40.0, "500 eV": 23.4, "1000 eV": 14.1}, "its_peak": {"eV": 72, "Å²": 52.5}, "BEB_rate_coefficient_for_Maxwellian_electrons_m³_per_s": {"kT = 2 eV": 2e-15, "kT = 3 eV": 1.3e-14, "kT = 5 eV": 7.8e-14, "kT = 10 eV": 3.8e-13}, "agreement": "Its first level, at 7.25 eV, is 2% above ωB97M-V's vertical ionisation energy. Its peak is 17% above that on Hartree–Fock's levels, and its rate at kT = 3 eV is 47% above theirs."}, "in_ωB97M-V": {"dipole_moment_D": 0.42, "mean_polarisability_Å³": 35.6}, "atoms_in_ωB97X-D3(BJ)_Å": "Mo 0.000 0.000 0.000; C 0.495 2.256 3.062; C 1.558 1.759 2.071; C 2.731 1.117 2.827; C 2.061 2.915 1.196; N 0.961 0.749 1.229; H 0.118 1.419 3.670; H -0.356 2.695 2.520; H 0.915 3.020 3.737; H 3.484 0.742 2.117; H 3.214 1.849 3.495; H 2.377 0.270 3.435; H 1.224 3.375 0.652; H 2.788 2.543 0.457; H 2.548 3.689 1.810; C -0.375 3.017 -2.336; C -1.461 2.331 -1.496; C -1.893 3.234 -0.332; C -2.673 1.982 -2.373; N -0.921 1.100 -0.968; H 0.502 3.245 -1.712; H -0.050 2.355 -3.153; H -0.752 3.956 -2.773; H -2.636 2.718 0.295; H -1.027 3.485 0.298; H -2.337 4.171 -0.707; H -2.372 1.311 -3.192; H -3.116 2.892 -2.810; H -3.444 1.472 -1.775; C 0.949 -1.178 -2.602; N 1.222 -0.949 -1.196; C 2.519 -1.452 -0.789; H 0.935 -2.260 -2.838; H -0.025 -0.754 -2.880; H 1.725 -0.708 -3.240; H 2.589 -2.548 -0.932; H 2.702 -1.234 0.272; H 3.332 -0.987 -1.383; C -1.012 -1.813 2.179; N -1.266 -1.192 0.894; C -2.584 -1.503 0.374; H -0.020 -1.528 2.555; H -1.049 -2.917 2.108; H -1.767 -1.503 2.929; H -2.751 -0.992 -0.584; H -3.377 -1.183 1.079; H -2.705 -2.591 0.210", "notes_on_the_results": {"doubts": ["In the reference determinant of B2GP-PLYP-D3(BJ), Mo(NtBu)2(NMe2)2⁺ at the neutral's structure is a mixture of spins (⟨S²⟩ is 1.03, against 0.75 for a pure doublet), which makes B2GP-PLYP-D3(BJ) less sure."]}, "run_times": ["ωB97X-D3(BJ) relaxations of a neutral species, with its vibrations, and its single points in four functionals and with spin–orbit coupling, and its ions at that structure, its Hartree–Fock orbitals and its dipole in small fields, in PySCF (47 atoms): 6,386 s on 32 vCPUs (AMD EPYC).", "ωB97X-D3(BJ) single points of a neutral and its cation, with the neutral's Hartree–Fock orbitals and G0W0 levels, in PySCF (47 atoms): 3,211 s on 32 vCPUs (AMD EPYC)."]}